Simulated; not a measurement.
{"formula": "C12H8IN3", "space_group": "P-1", "property": "electric field gradients and quadrupole couplings", "method": {"name": "r²SCAN+rVV10", "program": "dft", "known_error": "In our tests on 74 crystals, 83 quadrupole couplings of various elements lay typically 10% from the measured ones, and within 25% four times in five, though small ones can be far off."}, "notes": ["The gradients are for atoms at rest. Vzz is the tensor's principal value of largest size. A coupling is the size of eQVzz/h, for the isotope's tabulated quadrupole moment Q (Stone, IAEA, INDC(NDS)-0833, 2021). A site's number counts its element's sites in the structure's order.", "Spin–orbit coupling is left out, which can move the gradients at and beside I. In our tests it moved some heavy elements' by next to nothing, and Bi's in Bi₂Se₃ by over half.", "Our tests had no ²H, and no ¹⁴N in a molecule. Where water or a CH₃, NH₃ or NH₄ group turns, a measured coupling is an average, and can be far smaller.", "The remaining notes are on the crystal's structure and ground state.", "r²SCAN makes azides too stable beside N₂. So an azide can seem stable though the real one would release energy by giving off N₂.", "In a crystal of molecules, the gap in r²SCAN+rVV10 was typically 35 to 45% narrower than by G₀W₀ in our tests."], "values": {"sites": {"C1": {"Vzz_1e21_V_per_m2": 3.15, "asymmetry": 0.07}, "C2": {"Vzz_1e21_V_per_m2": 2.79, "asymmetry": 0.23}, "C3": {"Vzz_1e21_V_per_m2": 3.07, "asymmetry": 0.11}, "C4": {"Vzz_1e21_V_per_m2": 2.77, "asymmetry": 0.25}, "C5": {"Vzz_1e21_V_per_m2": 2.28, "asymmetry": 0.32}, "C6": {"Vzz_1e21_V_per_m2": 2.91, "asymmetry": 0.31}, "C7": {"Vzz_1e21_V_per_m2": 2.19, "asymmetry": 0.33}, "C8": {"Vzz_1e21_V_per_m2": 3.1, "asymmetry": 0.07}, "C9": {"Vzz_1e21_V_per_m2": -2.88, "asymmetry": 0.51}, "C10": {"Vzz_1e21_V_per_m2": -2.91, "asymmetry": 0.51}, "C11": {"Vzz_1e21_V_per_m2": 3.1, "asymmetry": 0.1}, "C12": {"Vzz_1e21_V_per_m2": 2.81, "asymmetry": 0.31}, "H1": {"Vzz_1e21_V_per_m2": 2.87, "asymmetry": 0.05, "isotope": "2H", "quadrupole_coupling_size_MHz": 0.199, "highest_NQR_line_MHz": 0.151}, "H2": {"Vzz_1e21_V_per_m2": 2.83, "asymmetry": 0.06, "isotope": "2H", "quadrupole_coupling_size_MHz": 0.196, "highest_NQR_line_MHz": 0.15}, "H3": {"Vzz_1e21_V_per_m2": 2.79, "asymmetry": 0.08, "isotope": "2H", "quadrupole_coupling_size_MHz": 0.193, "highest_NQR_line_MHz": 0.149}, "H4": {"Vzz_1e21_V_per_m2": 2.86, "asymmetry": 0.06, "isotope": "2H", "quadrupole_coupling_size_MHz": 0.198, "highest_NQR_line_MHz": 0.152}, "H5": {"Vzz_1e21_V_per_m2": 2.89, "asymmetry": 0.06, "isotope": "2H", "quadrupole_coupling_size_MHz": 0.2, "highest_NQR_line_MHz": 0.153}, "H6": {"Vzz_1e21_V_per_m2": 2.82, "asymmetry": 0.06, "isotope": "2H", "quadrupole_coupling_size_MHz": 0.195, "highest_NQR_line_MHz": 0.149}, "H7": {"Vzz_1e21_V_per_m2": 2.8, "asymmetry": 0.06, "isotope": "2H", "quadrupole_coupling_size_MHz": 0.194, "highest_NQR_line_MHz": 0.148}, "H8": {"Vzz_1e21_V_per_m2": 2.82, "asymmetry": 0.06, "isotope": "2H", "quadrupole_coupling_size_MHz": 0.195, "highest_NQR_line_MHz": 0.149}, "N1": {"Vzz_1e21_V_per_m2": 3.69, "asymmetry": 0.2, "isotope": "14N", "quadrupole_coupling_size_MHz": 1.82, "highest_NQR_line_MHz": 1.46}, "N2": {"Vzz_1e21_V_per_m2": 3.5, "asymmetry": 0.21, "isotope": "14N", "quadrupole_coupling_size_MHz": 1.73, "highest_NQR_line_MHz": 1.39}, "N3": {"Vzz_1e21_V_per_m2": -1.07, "asymmetry": 0.05, "isotope": "14N", "quadrupole_coupling_size_MHz": 0.531, "highest_NQR_line_MHz": 0.406}, "I": {"Vzz_1e21_V_per_m2": -104, "asymmetry": 0.41, "Vzz_axis": "at 90° to its shortest bond (to C)", "isotope": "127I", "quadrupole_coupling_size_MHz": 1735, "highest_NQR_line_MHz": 505}}}, "structure": {"cell": {"a": 7.362, "b": 8.702, "c": 9.807, "alpha": 113.2, "beta": 91.96, "gamma": 111.58}, "sites": [["C", "2i", 0.1634, 0.3512, 0.2681], ["C", "2i", 0.1775, 0.2686, 0.1182], ["C", "2i", 0.1868, 0.5333, 0.335], ["C", "2i", 0.2115, 0.1156, 0.7846], ["C", "2i", 0.2155, 0.3673, 0.0313], ["C", "2i", 0.227, 0.6356, 0.2519], ["C", "2i", 0.2308, 0.2945, 0.8728], ["C", "2i", 0.2301, 0.0614, 0.6347], ["C", "2i", 0.2408, 0.5505, 0.1028], ["C", "2i", 0.2703, 0.4131, 0.8036], ["C", "2i", 0.2674, 0.1829, 0.569], ["C", "2i", 0.2887, 0.362, 0.654], ["H", "2i", 0.1325, 0.2718, 0.3331], ["H", "2i", 0.1602, 0.1272, 0.0693], ["H", "2i", 0.1776, 0.5972, 0.4529], ["H", "2i", 0.1829, 0.0189, 0.8334], ["H", "2i", 0.2155, 0.9224, 0.5687], ["H", "2i", 0.2463, 0.7774, 0.3011], ["H", "2i", 0.2794, 0.1372, 0.451], ["H", "2i", 0.3208, 0.4598, 0.6062], ["N", "2i", 0.3097, 0.9827, 0.1926], ["N", "2i", 0.3697, 0.774, 0.7212], ["N", "2i", 0.4706, 0.1037, 0.2353], ["I", "2i", 0.2962, 0.6767, 0.9539]], "relaxed_in": "r²SCAN+rVV10", "starting_structure": "a measured one from the Crystallography Open Database"}, "ground_state": {"method": "r²SCAN+rVV10", "program": "dft", "energy_above_hull_meV_per_atom": 405, "magnetic_order": "none"}, "notes_on_the_results": {"notes": ["By Löwdin's projections, I's p orbital along the axis of Vzz holds 1.90 electrons, and the two across it 1.15 each on average. These counts move charge from anions to cations, so they compare only between sites with like neighbours, and to about 0.03 electron. In our tests such counts followed large changes of a gradient, but not always those of about 10%."]}, "run_times": {"this_property": ["r²SCAN+rVV10 single point with electric field gradients (48 atoms, 80 k-points): 25 s on 16 vCPUs (AMD EPYC).", "r²SCAN+rVV10 single point (48 atoms, 80 k-points): 40 s on 16 vCPUs (AMD EPYC).", "Together these used 17 vCPU-minutes."]}}